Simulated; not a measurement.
{"formula": "Pd3Sb", "space_group": "I4/mmm", "property": "relaxed structure and formation energy", "method": {"name": "r²SCAN", "program": "dft", "known_error": "On compounds other than oxides and halides in our tests, it missed measured formation enthalpies by 0.06 eV per atom and volumes by 1.6% on average. Its competing phases and elements may have used any of our builds. Put on one zero, their energies agreed within 0.13 meV per atom in nine of ten, but about one magnetic run in fifty ended in another state."}, "notes": ["A learned potential took the relaxation's first steps, and DFT finished it. No distortion of lower symmetry was looked for, except any that an order of spins or orbitals brings, so the crystal may be unstable against one.", "The values with spin–orbit coupling rest on a further run, with no atom moved. All the others leave it out.", "The hull is built from a list of measured and predicted phases of these elements, in the same method. Most of those were relaxed by a learned potential and then loosely by DFT, which in a few left the potential's cell as it was.", "In our tests the cohesive energies of 22 transition metals missed by 0.4 eV per atom on average, and a compound carries its elements' errors in proportion.", "The states at the Fermi level are averaged over about 0.1 eV.", "A label such as Pd1 counts that element's sites, in the structure's order.", "The formation energy is relative to fcc Pd (ferromagnetic in r²SCAN, unlike the real metal; the moments lower that metal by about 10 meV per Pd atom) and rhombohedral Sb."], "values": {"formation_energy_eV_per_atom": -0.38, "energy_above_hull_meV_per_atom": 46, "cohesive_energy_eV_per_atom": 4.09, "band_gap_eV": 0.0, "states_at_fermi_level_per_eV_per_atom": 0.26, "unenhanced_sommerfeld_coefficient_mJ_per_K2_per_mol_of_atoms": 0.6, "density_g_per_cm3": 11.26, "volume_Å3_per_atom": 16.26, "magnetic_order": "none", "formation_energy_with_spin_orbit_eV_per_atom": -0.373, "band_gap_with_spin_orbit_eV": 0.0, "states_at_fermi_level_with_spin_orbit_per_eV_per_atom": 0.26, "dimensions_of_bonding": 3, "is_polar": false, "nearest_neighbours_Å": {"Pd–Sb": 2.79, "Pd–Pd": 2.8}, "neighbours": {"Pd1": "8 Pd (4 at 2.80 and 4 at 2.82 Å) and 4 Sb at 2.92 Å [cuboctahedron]", "Pd2": "4 Sb at 2.79 Å and 8 Pd (4 at 2.82 and 4 at 2.92 Å) [cuboctahedron]", "Pd3": "8 Pd (4 at 2.80 and 4 at 2.92 Å) and 4 Sb at 2.83 Å [cuboctahedron]", "Sb": "12 Pd (4 at 2.79, 4 at 2.83 and 4 at 2.92 Å) [cuboctahedron]"}, "shortest_distances_of_other_pairs_Å": {"Sb–Sb": 3.99}, "lowest_mixture_of_other_formulas": [{"formula": "Pd20Sb7", "space_group": "R-3", "share_of_atoms": 0.9, "formation_energy_eV_per_atom": -0.439, "structure_is_from": "the Materials Project"}, {"formula": "Pd5Sb", "space_group": "C2/m", "share_of_atoms": 0.1, "formation_energy_eV_per_atom": -0.315, "structure_is_by_analogy": true}], "energy_above_that_mixture_meV_per_atom": 46}, "structure": {"cell": {"a": 3.99, "c": 16.344}, "sites": [["Pd", "4c", 0, 0.5, 0], ["Pd", "4d", 0, 0.5, 0.25], ["Pd", "4e", 0, 0, 0.1198], ["Sb", "4e", 0, 0, 0.3692]], "relaxed_in": "r²SCAN", "before_relaxation": {"source": "a guess, made by putting other elements into another crystal's structure, and relaxing or resizing it with learned potentials", "space_group": "I4/mmm", "cell": {"a": 4.011, "c": 16.225}, "sites": [["Pd", "4c", 0, 0.5, 0], ["Pd", "4d", 0, 0.5, 0.25], ["Pd", "4e", 0, 0, 0.1217], ["Sb", "4e", 0, 0, 0.3711]]}}, "notes_on_the_results": {"notes": ["Another structure of this formula, one built by analogy with a form of Pd₃Bi, in space group Pmma, lies 6 meV per atom below the crystal. That structure has a formation energy of −0.386 eV per atom and 16.2 Å³ per atom, and is listed with 16 atoms in its primitive cell. On its own mesh of k-points, that structure's gap is zero in r²SCAN.", "The relaxed crystal is itself among the listed phases, one built by analogy with a form of Pt₃Sb.", "No lower state came from starting with parallel spins.", "Its electrons could fill whole bands, but these overlap the next by at least 1.27 eV."]}, "run_times": {"relaxation_and_ground_state": ["The learned potential PET-MAD, first guess at the structure, which DFT may not use (8 atoms): 8 s on 4 vCPUs (AMD EPYC).", "r²SCAN single point, 5 runs (8 atoms): from 3 s (243 k-points, light settings) to 13 s (243 k-points, spin-polarised, light settings) on 4 vCPUs, summing to 38 s.", "r²SCAN relaxation (8 atoms, 400 k-points, 6 steps): 25 s on 4 vCPUs (Intel Xeon).", "r²SCAN single point with band energies (8 atoms, 400 k-points, bands at 157 k-points): 13 s on 4 vCPUs (AMD EPYC).", "r²SCAN single point with density of states (8 atoms, 144 k-points, 1,152-point k-mesh for the density of states): 21 s on 4 vCPUs (Intel Xeon).", "r²SCAN+SOC single point with density of states (8 atoms, 144 k-points, 1,152-point k-mesh for the density of states): 19 s on 16 vCPUs (Intel Xeon).", "Together these used 12 vCPU-minutes."]}}